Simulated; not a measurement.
{"formula": "NdB6", "space_group": "Pm-3m", "property": "relaxed structure and ground state", "method": {"name": "r²SCAN0", "program": "our DFT code", "in_general": "The crystal is relaxed with density functional theory in our DFT code, a plane-wave PAW code, using r²SCAN0, a hybrid of r²SCAN with a quarter of exact exchange, with spin. DFT starts from a learned potential's guess (PET-MAD or PET-OMat) where that lies near the starting structure, and from the starting structure too where the guess goes far. A few collinear magnetic orders are tried wherever a moment survives, and the relaxation keeps the starting symmetry unless such an order lowers it. All this is at 0 K, for perfectly ordered crystals, without zero-point energy, spin–orbit coupling, a Hubbard U or long-range dispersion forces. Here r²SCAN relaxes each crystal first and searches its magnetic orders. r²SCAN0 then relaxes it again on a coarser k-mesh, and its energy is corrected to the usual mesh by the change that r²SCAN shows between the two. In HSE06, where we tested it, that leaves an error of about 2 meV per atom in an insulator, and up to 20 in a metal. Where both functionals give a crystal no moments and a gap of over 0.15 eV, and r²SCAN shows that the coarser mesh displaces its structure, that is corrected in the same way.", "caveats": ["Holding 4f in the core can leave false steps in formation energy against La and Lu, which keep it in the valence. We haven't measured them in r²SCAN0. A frozen 4f shell overstates the lanthanides' contraction. In our r²SCAN tests against measured cells, insulators' volumes were typically 2% too large with Pr or Nd and 1 to 2% too small with Dy to Tm, against 0.5% too large with Y, La or Lu.", "Our PAW files hold the 4f electrons of Nd in the core, as those of a trivalent ion, so its 4f moments and levels are left out unless a method treats that shell by name."]}, "notes": ["Nd is calculated as trivalent, with its 4f electrons held in the core, so their moment and levels are left out. Its PAW file is pslibrary's, regenerated by Quantum ESPRESSO 7.5's atomic code with an added f projector that was set by agreement with VASP.", "Holding 4f in the core can leave false steps in formation energy against La and Lu, which keep it in the valence. We haven't measured them in r²SCAN0. A frozen 4f shell overstates the lanthanides' contraction. In our r²SCAN tests against measured cells, insulators' volumes were typically 2% too large with Pr or Nd and 1 to 2% too small with Dy to Tm, against 0.5% too large with Y, La or Lu.", "r²SCAN0 began from r²SCAN's result, and ran on a coarser k-mesh. Its energy is corrected to the usual mesh by the change that r²SCAN shows between the two, which in a metal leaves it uncertain by 5 to 20 meV per atom."], "values": {"volume_Å3_per_atom": 9.97, "density_g_per_cm3": 4.98, "formation_energy_eV_per_atom": -0.567, "band_gap_eV": 0.0, "magnetic_order_without_4f_moments": "none"}, "structure": {"cell": {"a": 4.117}, "sites": [["Nd", "1a", 0, 0, 0], ["B", "6f", 0.2004, 0.5, 0.5]], "relaxed_in": "r²SCAN0", "starting_structure": "a measured one from the Crystallography Open Database", "before_relaxation": {"space_group": "Pm-3m", "cell": {"a": 4.128}, "sites": [["Nd", "1a", 0, 0, 0], ["B", "6f", 0.207, 0.5, 0.5]]}}, "measured": ["Measured at an unlisted temperature: a = 4.128 Å (Blum and Bertaut, Acta Crystallographica 7, 81, 1954; COD 2311004). The relaxed volume is 0.8% smaller. In the measured cell, the relaxed fractional coordinates put every atom within 0.03 Å of its measured place."], "notes_on_the_results": {"notes": ["Relaxed NdB₆: space group Pm-3m, 7 atoms in the primitive cell, 9.97 Å³ per atom, 4.98 g/cm³", "Neighbours: Nd has 24 B at 3.03 Å. B has 5 B (1 at 1.65 and 4 at 1.74 Å) and 4 Nd at 3.03 Å.", "Formation energy: −0.567 eV per atom, from double hcp Nd (space group P6_3/mmc) and α-rhombohedral B (space group R-3m).", "Magnetism: no moments. Nd's 4f moment is left out, since its 4f electrons are held in the core.", "r²SCAN had relaxed the crystal to 10.06 Å³ per atom.", "Band gap (r²SCAN0): none, so it is a metal."]}, "run_times": {"this_calculation": ["Our DFT code, r²SCAN single point, 6 runs (7 atoms): from 3 s to 5 s (both of those: 1,372 k-points) on 4 vCPUs, summing to 26 s.", "Our DFT code, r²SCAN relaxation (7 atoms, 9×9×9 k-mesh, 6 steps): 5 s on 4 vCPUs (AMD EPYC).", "Our DFT code, r²SCAN0 relaxation (7 atoms, 256 k-points, 4 steps): 47 s on 16 vCPUs (Intel Xeon).", "Together these used 15 vCPU-minutes."]}}